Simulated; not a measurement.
{"formula": "Mg2CoPd9", "space_group": "P4/mmm", "property": "relaxed structure and formation energy", "method": {"name": "r²SCAN", "program": "dft", "known_error": "On magnetic metals in our tests, it missed measured formation enthalpies by 0.08 eV per atom and volumes by 2% on average. Its competing phases and elements may have used any of our builds. Put on one zero, their energies agreed within 0.13 meV per atom in nine of ten, but about one magnetic run in fifty ended in another state."}, "notes": ["A learned potential took the relaxation's first steps, and DFT finished it. No distortion of lower symmetry was looked for, except any that an order of spins or orbitals brings, so the crystal may be unstable against one.", "The hull is built from a list of measured and predicted phases of these elements, in the same method. Most of those were relaxed by a learned potential and then loosely by DFT, which in a few left the potential's cell as it was.", "In our tests the cohesive energies of 22 transition metals missed by 0.4 eV per atom on average, and a compound carries its elements' errors in proportion.", "The states at the Fermi level are averaged over about 0.1 eV.", "A label such as Pd1 counts that element's sites, in the structure's order.", "Our list of phases has no other structure of this formula, so none was compared.", "r²SCAN puts the magnetic metals Cr, Fe and Co too low in energy beside many of their compounds, so one that has been made can seem unstable, most of all where that element is among its competing phases. In our tests, the formation energies of CoSb, Co₂P, Zr₂Co, HfCo₂, FeGe, FeSi and Cr₃Si lay about 0.1 to 0.2 eV per atom above measured ones, but those of Pt's alloys with Cr or Fe (CrPt₃, FePt, FePt₃ and Fe₃Pt) lay about as far below.", "r²SCAN can give a metal moments that are too large, or that the real one lacks, and can choose the wrong order."], "caution": "Some of these results are doubtful; see the notes after them.", "values": {"formation_energy_eV_per_atom": -0.303, "energy_above_hull_meV_per_atom": 26, "cohesive_energy_eV_per_atom": 4.06, "band_gap_eV": 0.0, "states_at_fermi_level_per_eV_per_atom": 0.91, "unenhanced_sommerfeld_coefficient_mJ_per_K2_per_mol_of_atoms": 2.14, "density_g_per_cm3": 9.92, "volume_Å3_per_atom": 14.86, "magnetic_order": "antiferromagnetic", "kind_of_order_is_decided_in_this_method": true, "net_moment_μB_per_formula_unit": 0.0, "dimensions_of_bonding": 3, "is_polar": false, "nearest_neighbours_Å": {"Co–Pd": 2.71, "Pd–Pd": 2.71, "Mg–Pd": 2.76}, "neighbours": {"Mg": "12 Pd (4 at 2.76, 4 at 2.78 and 4 at 2.79 Å) [cuboctahedron]", "Co": "12 Pd (8 at 2.71 and 4 at 2.76 Å) [cuboctahedron]", "Pd1": "8 Pd at 2.71 Å and 4 Co at 2.76 Å [cuboctahedron]", "Pd2": "8 Pd (4 at 2.76 and 4 at 2.79 Å) and 4 Mg at 2.78 Å [cuboctahedron]", "Pd3": "4 Mg at 2.76 Å and 8 Pd (4 at 2.78 and 4 at 2.79 Å) [cuboctahedron]", "Pd4": "2 Co at 2.71 Å, 8 Pd (2 at 2.71, 4 at 2.76 and 2 at 2.78 Å) and 2 Mg at 2.79 Å [cuboctahedron]"}, "shortest_distances_of_other_pairs_Å": {"Mg–Co": 3.88, "Mg–Mg": 3.9, "Co–Co": 3.9}, "lowest_mixture_of_other_formulas": [{"formula": "MgPd5", "space_group": "Cmmm", "share_of_atoms": 0.75, "formation_energy_eV_per_atom": -0.334, "structure_is_from": "Alexandria"}, {"formula": "MgPd3", "space_group": "I4/mmm", "share_of_atoms": 0.167, "formation_energy_eV_per_atom": -0.471, "structure_is_from": "the Materials Project"}, {"formula": "Co", "share_of_atoms": 0.083}], "energy_above_that_mixture_meV_per_atom": 26}, "structure": {"cell": {"a": 3.903, "c": 11.71}, "sites": [["Mg", "2g", 0, 0, 0.3311], ["Co", "1a", 0, 0, 0], ["Pd", "1c", 0.5, 0.5, 0], ["Pd", "2e", 0, 0.5, 0.5], ["Pd", "2h", 0.5, 0.5, 0.3302], ["Pd", "4i", 0, 0.5, 0.1606]], "relaxed_in": "r²SCAN", "before_relaxation": {"source": "a calculated one from the Alexandria database", "space_group": "P4/mmm", "cell": {"a": 3.928, "c": 11.842}, "sites": [["Mg", "2g", 0, 0, 0.332], ["Co", "1a", 0, 0, 0], ["Pd", "1c", 0.5, 0.5, 0], ["Pd", "2e", 0, 0.5, 0.5], ["Pd", "2h", 0.5, 0.5, 0.3295], ["Pd", "4i", 0, 0.5, 0.1592]]}}, "notes_on_the_results": {"notes": ["The formation energy is relative to hcp Mg, ferromagnetic fcc Co (lower in r²SCAN than its usual form) and fcc Pd (ferromagnetic in r²SCAN, unlike the real metal; the moments lower that metal by about 10 meV per Pd atom).", "In its magnetic order, a distortion strains the crystal by up to 0.4%, which is averaged out in the structure that is given."]}, "run_times": {"relaxation_and_ground_state": ["The learned potential PET-OMat, first guess at the structure, which DFT may not use (12 atoms): 8 s on 4 vCPUs (AMD EPYC).", "r²SCAN single point (12 atoms, 50 k-points, spin-polarised): 46 s on 4 vCPUs (Intel Xeon).", "r²SCAN relaxation, 3 runs (spin-polarised): from 14 s (12 atoms, 196 k-points, 5 steps) to 95 s (24 atoms, 120 k-points, 4 steps) on 16 vCPUs, summing to 2.8 min.", "r²SCAN single point, 2 runs (12 atoms, 256 k-points, light settings): 18 s and 34 s (spin-polarised) on 4 vCPUs (Intel Xeon).", "r²SCAN single point, 9 runs (spin-polarised): from 11 s (12 atoms, 486 k-points) to 96 s (24 atoms, 300 k-points) on 16 vCPUs, summing to 5.1 min.", "r²SCAN single point with band energies (24 atoms, 300 k-points, bands at 120 k-points, spin-polarised): 1.9 min on 16 vCPUs (Intel Xeon).", "Together these used 2.7 vCPU-hours."]}}